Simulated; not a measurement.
{"formula": "CuInV4S8", "space_group": "I-4m2", "property": "Bader charges", "method": {"name": "r²SCAN, with Bader's analysis of the density", "program": "our DFT code", "known_error": "In our tests on over 100 crystals, our DFT code's and VASP's mean charges of an element differed by 0.01 e in the median, and by about 0.3 e at most, in perchlorates, where our DFT code's match a calculation with all the electrons."}, "notes": ["A Bader charge is not an oxidation state: in a salt it's usually smaller, and in an alloy it also counts how the atoms share the space.", "Our own script averages the atoms' charges, and gives any maximum of the density on a bond between two like atoms of a non-metal or metalloid to those atoms.", "The remaining notes are on the crystal's structure and ground state.", "r²SCAN can choose the wrong magnetic order, or give one to a crystal that really has none."], "caution": "The crystal's structure or ground state is in some doubt; see the notes after the results.", "values": {"mean_charges_e": {"Cu": 0.6, "In": 1.35, "V": 1.52, "S": -1.0}, "mean_basin_volumes_Å3": {"Cu": 13.8, "In": 18.1, "V": 9.8, "S": 23.3}}, "structure": {"cell": {"a": 7.218, "c": 9.885}, "sites": [["Cu", "2a", 0, 0, 0], ["In", "2c", 0, 0.5, 0.25], ["V", "8i", 0.2622, 0, 0.3557], ["S", "8i", 0.2189, 0, 0.6123], ["S", "8i", 0.2668, 0, 0.1215]], "relaxed_in": "r²SCAN", "starting_structure": "a calculated one, made by putting other elements into a structure from the Materials Project or the Crystallography Open Database and relaxing it with the learned potential PET-OMat"}, "ground_state": {"method": "r²SCAN", "program": "our DFT code", "energy_above_hull_meV_per_atom": 0, "magnetic_order": "antiferromagnetic", "kind_of_order_is_decided_in_this_method": false}, "notes_on_the_results": {"notes": ["The remaining notes are on the crystal's structure and ground state.", "The crystal's relaxation began in space group F-43m with 14 atoms in the primitive cell, and didn't keep that symmetry.", "The magnetic order is undecided, since the states that were compared may fill their orbitals differently.", "Against the structure on which the magnetic orders were first compared, the lowest one's relaxation strains the crystal by up to 1.9% and shifts atoms by up to 0.11 Å.", "Without a U, the gap in r²SCAN of a compound with moments on an open d shell can be several times too narrow."]}, "run_times": {"this_property": ["Our DFT code, r²SCAN single point with Bader charges (28 atoms, 72 k-points, spin-polarised): 1.9 min on 16 vCPUs (AMD EPYC)."]}}